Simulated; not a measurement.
{"formula": "Po", "space_group": "Pm-3m", "property": "relaxed structure and formation energy", "method": {"name": "r²SCAN+rVV10", "program": "dft", "known_error": "On elements in our tests, it missed measured volumes by 1.5% on average."}, "notes": ["A learned potential took the relaxation's first steps, and DFT finished it. No distortion of lower symmetry was looked for, except any that an order of spins or orbitals brings, so the crystal may be unstable against one.", "The values with spin–orbit coupling rest on a further run, with no atom moved. All the others leave it out.", "The hull is built from a list of measured and predicted phases of these elements, in the same method. Most of those were relaxed by a learned potential and then loosely by DFT, which in a few left the potential's cell as it was.", "Without spin–orbit coupling, which lowers free atoms of Tl, Pb, Bi and Po, the cohesive energy is too high.", "The density takes Po's mass number as 209.", "The states at the Fermi level are averaged over about 0.1 eV.", "A real form can lie above another if it is made at high pressure or temperature. DFT can also misrank two forms, as r²SCAN puts rutile above anatase, and hcp Co above bcc.", "Polonium has no stable isotope, so this crystal is radioactive."], "structure": {"cell": {"a": 3.316}, "sites": [["Po", "1a", 0, 0, 0]], "relaxed_in": "r²SCAN+rVV10", "before_relaxation": {"source": "a measured one from the Crystallography Open Database", "space_group": "Pm-3m", "cell": {"a": 3.345}, "sites": [["Po", "1a", 0, 0, 0]]}}, "values": {"formation_energy_eV_per_atom": 0.001, "energy_above_hull_meV_per_atom": 24, "cohesive_energy_eV_per_atom": 2.44, "band_gap_eV": 0.0, "states_at_fermi_level_per_eV_per_atom": 0.56, "unenhanced_sommerfeld_coefficient_mJ_per_K2_per_mol_of_atoms": 1.31, "density_g_per_cm3": 9.51, "volume_Å3_per_atom": 36.47, "magnetic_order": "none", "formation_energy_with_spin_orbit_eV_per_atom": -0.003, "band_gap_with_spin_orbit_eV": 0.0, "states_at_fermi_level_with_spin_orbit_per_eV_per_atom": 0.57, "dimensions_of_bonding": 3, "is_polar": false, "nearest_neighbours_Å": {"Po–Po": 3.32}, "neighbours": {"Po": "6 Po at 3.32 Å [octahedron]"}}, "measured": ["Measured at 283 K: a = 3.345 Å (Beamer and Maxwell, The Journal of Chemical Physics, 1949; COD 1509138). The relaxed volume is 2.6% smaller.", "Measured: band gap 0 eV (metallic, no gap).", "Measured: cohesive energy 34.5 kcal/mol (298 K).", "Measured: cohesive energy 146 kJ/mol (atomization enthalpy at 298 K).", "Measured: cohesive energy 1.5 eV per atom (simple cubic).", "Measured: density 9.32 g/cm³ (α (cubic)).", "Measured: density 9.32 g/cm³ (α, cubic, 293 K).", "Measured: density 9.2 g/cm³ (simple cubic).", "Measured: volume 37.43 Å³/atom (283 K, diffraction)."], "notes_on_the_results": {"notes": ["The formation energy is relative to simple cubic Po.", "The crystal lies 24 meV per atom above another structure of this formula, one built by analogy with a form of Te, in space group P3_221. That structure has a formation energy of −0.024 eV per atom and 37.5 Å³ per atom, and is listed with 3 atoms in its primitive cell. On its own mesh of k-points, that structure's gap is zero in r²SCAN+rVV10.", "The relaxed crystal is itself among the listed phases, and the Materials Project or the COD lists a sample in its space group.", "This formula's usual form at room temperature is the crystal's own structure, though that isn't the lowest in this calculation.", "No moments survive from a start with parallel spins."]}, "run_times": {"relaxation_and_ground_state": ["r²SCAN+rVV10 single point (1 atom, 256 k-points, spin-polarised): 4 s on 4 vCPUs (Intel Xeon Platinum 8259CL).", "r²SCAN+rVV10 relaxation, 2 runs (1 atom): 20 s (5,488 k-points, 6 steps) and 37 s (2,916 k-points, 9 steps) on 4 vCPUs (Intel Xeon).", "r²SCAN+rVV10 single point with band energies (1 atom, 1,372 k-points, bands at 204 k-points): 3 s on 4 vCPUs (Intel Xeon 6975P-C).", "r²SCAN+rVV10 single point with density of states (1 atom, 3,456 k-points): 3 s on 4 vCPUs (Intel Xeon 6975P-C).", "r²SCAN+rVV10+SOC single point with density of states (1 atom, 3,456 k-points): 4 s on one H100 GPU.", "Together these used 4.5 vCPU-minutes and 4 s of an H100."]}}